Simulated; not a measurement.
{"formula": "Tl4BiCl7", "space_group": "C2/m", "property": "electric field gradients and quadrupole couplings", "method": {"name": "r²SCAN+rVV10", "program": "dft", "known_error": "In our tests on 74 crystals, 83 quadrupole couplings of various elements lay typically 10% from the measured ones, and within 25% four times in five, though small ones can be far off."}, "notes": ["The gradients are for atoms at rest. Vzz is the tensor's principal value of largest size. A coupling is the size of eQVzz/h, for the isotope's tabulated quadrupole moment Q (Stone, IAEA, INDC(NDS)-0833, 2021, and for Bi arXiv:2503.19488). A site's number counts its element's sites in the structure's order. The gradients are calculated with harder PAW data than usual, which can change the gradients at elements other than Bi by about a tenth.", "Spin–orbit coupling is left out, which can move the gradients at and beside Tl and Bi. In our tests it moved some heavy elements' by next to nothing, and Bi's in Bi₂Se₃ by over half.", "The remaining notes are on the crystal's structure and ground state.", "Without spin–orbit coupling, the gap in r²SCAN+rVV10 of a compound of Pb, Bi or Po can be far wider than the real one, as it is in PbTe and Bi₂Te₃.", "With spin–orbit coupling a gap in r²SCAN+rVV10 is usually too narrow, so it needn't be nearer the real one than the gap without."], "structure": {"cell": {"a": 19.53, "b": 5.357, "c": 7.191, "beta": 103.87}, "sites": [["Tl", "4i", 0.2983, 0, 0.7816], ["Tl", "4i", 0.4166, 0, 0.3668], ["Bi", "2a", 0, 0, 0], ["Cl", "2b", 0, 0.5, 0], ["Cl", "4i", 0.0765, 0, 0.3634], ["Cl", "4i", 0.124, 0, 0.8915], ["Cl", "4i", 0.2719, 0, 0.3449]], "relaxed_in": "r²SCAN+rVV10", "starting_structure": "a calculated one from the Alexandria database"}, "values": {"sites": {"Tl1": {"Vzz_1e21_V_per_m2": 13.2, "asymmetry": 0.2}, "Tl2": {"Vzz_1e21_V_per_m2": -21.2, "asymmetry": 0.35}, "Bi": {"Vzz_1e21_V_per_m2": 24.4, "asymmetry": 0.56, "Vzz_axis": "along b (towards a neighbouring Cl)", "isotope": "209Bi", "quadrupole_coupling_size_MHz": 249, "highest_NQR_line_MHz": 40.4}, "Cl1": {"Vzz_1e21_V_per_m2": 14.5, "asymmetry": 0.12, "isotope": "35Cl", "quadrupole_coupling_size_MHz": 28.6, "highest_NQR_line_MHz": 14.3}, "Cl2": {"Vzz_1e21_V_per_m2": 8.29, "asymmetry": 0.71, "isotope": "35Cl", "quadrupole_coupling_size_MHz": 16.4, "highest_NQR_line_MHz": 8.85}, "Cl3": {"Vzz_1e21_V_per_m2": 8.54, "asymmetry": 0.57, "isotope": "35Cl", "quadrupole_coupling_size_MHz": 16.9, "highest_NQR_line_MHz": 8.88}, "Cl4": {"Vzz_1e21_V_per_m2": 1.58, "asymmetry": 0.17, "isotope": "35Cl", "quadrupole_coupling_size_MHz": 3.12, "highest_NQR_line_MHz": 1.57}}}, "ground_state": {"method": "r²SCAN+rVV10", "program": "dft", "energy_above_hull_meV_per_atom": 64, "magnetic_order": "none"}, "notes_on_the_results": {"notes": ["By Löwdin's projections, Bi's p orbital along the axis of Vzz holds 0.56 electrons, and the two across it 0.63 each on average. These counts move charge from anions to cations, so they compare only between sites with like neighbours, and to about 0.03 electron. In our tests an imbalance of under 0.2 electron followed the gradient poorly."]}, "run_times": {"this_property": ["r²SCAN+rVV10 single point with electric field gradients (12 atoms, 120 k-points, 800 eV cutoff): 43 s on 16 vCPUs (Intel Xeon).", "r²SCAN+rVV10 single point (12 atoms, 120 k-points): 23 s on 16 vCPUs (Intel Xeon).", "Together these used 18 vCPU-minutes."]}}